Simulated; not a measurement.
{"formula": "Rb2PuO2F4", "space_group": "C2/m", "property": "relaxed structure and formation energy", "method": {"name": "r²SCAN+U (U = 1 eV on Pu)", "program": "dft", "known_error": "On 18 oxides and halides of Np and Pu in our tests, each left out of the fit of its elements' energies, it missed measured formation enthalpies by 0.04 eV per atom on average, but, partly against estimated enthalpies, it put some halides 0.05 to 0.27 too low."}, "notes": ["A learned potential took the relaxation's first steps, and DFT finished it. No distortion of lower symmetry was looked for, except any that an order of spins or orbitals brings, so the crystal may be unstable against one.", "The values with spin–orbit coupling rest on a further run, with no atom moved and the spins started along c. All the others leave it out.", "The hull is built from a list of measured and predicted phases of these elements, in the same method. Most of those were relaxed by a learned potential and then loosely by DFT, which in a few left the potential's cell as it was.", "The energies of the metals with a U, and of O₂, F₂ and Cl₂, each have a shift that is fitted to measured formation enthalpies.", "The density takes Pu's mass number as 244.", "The formation energy is relative to bcc Rb, Pu's fitted energy, O₂'s fitted energy and F₂'s fitted energy.", "Our list of phases has no other structure of this formula, so none was compared.", "The moments on plutonium are the spins alone, without the orbital moment, which opposes the spin and is usually as large or larger. The real moments on plutonium, and their order, may be quite different, or they may vanish.", "Plutonium has no stable isotope, so this crystal is radioactive.", "The formation energy isn't corrected for spin–orbit coupling.", "In our tests on NpO₂ and PuO₂, the gap in r²SCAN+U was 0.9 to 1.4 eV too narrow (against the measured gaps in McCleskey et al., J. Appl. Phys. 113, 013515, 2013).", "r²SCAN+U can choose the wrong magnetic order, or give one to a crystal that really has none."], "caution": "Some of these results are doubtful; see the notes after them.", "values": {"formation_energy_eV_per_atom": -3.059, "energy_above_hull_meV_per_atom": 0, "band_gap_eV": 2.34, "gap_is_direct": false, "least_direct_gap_eV": 2.4, "density_g_per_cm3": 5.42, "volume_Å3_per_atom": 17.82, "magnetic_order": "ferromagnetic", "kind_of_order_is_decided_in_this_method": false, "net_moment_μB_per_formula_unit": 2.0, "band_gap_with_spin_orbit_eV": 2.28, "dimensions_of_bonding": 3, "is_polar": false, "nearest_neighbours_Å": {"Pu–O": 1.76, "Pu–F": 2.21, "Rb–F": 2.86}, "neighbours": {"Rb": "8 F at 2.86 to 3.17 Å and 4 O (1 at 3.06, 2 at 3.27 and 1 at 3.42 Å) [distorted RbF₈O₄ anticuboctahedron]", "Pu": "2 O at 1.76 Å (180° apart) and 4 F at 2.21 Å [PuO₂F₄ octahedron, uneven bonds, angles 84 to 96°]", "O": "1 Pu at 1.76 Å and 4 Rb (1 at 3.06, 2 at 3.27 and 1 at 3.42 Å)", "F": "1 Pu at 2.21 Å and 4 Rb at 2.86 to 3.17 Å"}, "shortest_distances_of_other_pairs_Å": {"Rb–Pu": 3.87, "Rb–Rb": 3.88}, "lowest_mixture_of_other_formulas": [{"formula": "Rb2PuF6", "space_group": "P-62m", "share_of_atoms": 0.6, "formation_energy_eV_per_atom": -3.578, "structure_is_by_analogy": true}, {"formula": "Rb2Pu2O7", "space_group": "P-1", "share_of_atoms": 0.244, "formation_energy_eV_per_atom": -2.572, "structure_is_by_analogy": true}, {"formula": "RbF", "space_group": "Fm-3m", "share_of_atoms": 0.089, "formation_energy_eV_per_atom": -2.881, "structure_is_from": "the Materials Project"}, {"formula": "O2", "share_of_atoms": 0.067}], "energy_above_that_mixture_meV_per_atom": -28}, "structure": {"cell": {"a": 10.52, "b": 6.485, "c": 4.703, "beta": 88.88}, "sites": [["Rb", "4i", 0.3408, 0, 0.2979], ["Pu", "2a", 0, 0, 0], ["O", "4i", 0.1292, 0, 0.7554], ["F", "8j", 0.0986, 0.2531, 0.2186]], "relaxed_in": "r²SCAN+U (U = 1 eV on Pu)", "before_relaxation": {"source": "a calculated one, made by putting other elements into a structure from the Materials Project or the Crystallography Open Database and relaxing it with the learned potential PET-OMat", "space_group": "C2/m", "cell": {"a": 10.728, "b": 6.436, "c": 4.959, "beta": 90.12}, "sites": [["Rb", "4i", 0.3369, 0, 0.3065], ["Pu", "2a", 0, 0, 0], ["O", "4i", 0.1274, 0, 0.7619], ["F", "8j", 0.0964, 0.2493, 0.2174]]}}, "notes_on_the_results": {"notes": ["The lowest orders that were compared lie within 1 meV per magnetic atom of each other, so in this method the crystal would order only below about 10 K, if at all, unless other pairs of spins couple more strongly.", "The magnetic order is undecided, since the lowest states are too close to rank with confidence.", "Occupations of the f shells' natural orbitals, out of 1 for each spin, with U = 1 eV on Pu: Pu, majority 0.99 × 2, 0.68, 0.34, 0.33, 0.10 × 2 and minority 0.60, 0.25 × 2, 0.10, 0.09, 0.04, 0.00. These 5f orbitals are found without spin–orbit coupling, which would mix them, so the real states are combinations of them.", "The electrons with a U may settle in several states, and this is the lowest that a search found in this cell.", "The band gap is indirect, from the zone-boundary point k = (1, 0, 0.5) to the zone-boundary point k = (0.5, 0.5, 0). Both edges of the gap belong to the majority spin. The least direct gap within one spin lies at the zone-boundary point k = (1, 0, 0.5). Here k is in the reciprocal axes of the conventional cell."]}, "run_times": {"relaxation_and_ground_state": ["The learned potential PET-OMat, first guess at the structure, which DFT may not use (9 atoms): 9 s on 4 vCPUs (AMD EPYC).", "r²SCAN+U single point, 10 runs: from 14 s (9 atoms, 60 k-points, light settings) to 60 s (9 atoms, 50 k-points, spin-polarised) on 4 vCPUs (Intel Xeon), summing to 5.8 min.", "r²SCAN+U single point, 5 runs (spin-polarised): from 14 s (9 atoms, 50 k-points) to 31 s (18 atoms, 120 k-points) on 16 vCPUs, summing to 1.9 min.", "r²SCAN+U search for the lowest filling of the orbitals, 2 runs (9 atoms, 18 k-points, spin-polarised, light settings): 23 s each on 4 vCPUs (Intel Xeon).", "r²SCAN+U relaxation (9 atoms, 50 k-points, spin-polarised, 9 steps): 55 s on 16 vCPUs (Intel Xeon).", "r²SCAN+U single point with band energies, 2 runs (9 atoms, 240 k-points, spin-polarised): 33 s (bands at 53 k-points) and 34 s (bands at 116 k-points) on 16 vCPUs (Intel Xeon).", "r²SCAN+U single point with band energies (9 atoms, 45 k-points, bands at 15 k-points, spin-polarised): 39 s on 4 vCPUs (Intel Xeon).", "r²SCAN+U+SOC single point with band energies (9 atoms, 45 k-points, bands at 15 k-points): 21 s on 16 vCPUs (AMD EPYC).", "Together these used 97 vCPU-minutes."]}}